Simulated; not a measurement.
{"property": "adsorption energy", "adsorbate": "CO", "adsorbate_name": "carbon monoxide", "adsorbate_formula": "CO", "surface": "graphite(0001)", "series": ["Adsorption of CO on layered materials, changing the material"], "definition": "The energy of the slab with one adsorbate, less those of the relaxed clean slab and the free adsorbate, so that a negative one means binding. It has no zero-point, thermal or spin–orbit term.", "method": "Plane-wave PAW DFT, with a dipole correction and Gaussian smearing of 0.2 eV, extrapolated to none. r²SCAN+rVV10 relaxed the slabs at a cutoff of 570 eV with a shifted 3×3 mesh. rev-vdW-DF2 and RPBE-D3 are self-consistent single points on those structures, at 510 eV. D3 is the dftd3 library's, with zero damping for RPBE. The free adsorbate is in a box, at Γ with 0.01 eV of smearing. The DFT code's cutoffs are the middle of a smooth edge, and its single points have its search for lower electronic states. The slab's runs have no spin.", "slab": "The slab was cut from the bulk crystal, with 3 sheets. The lowest 2 are held. Its cell has 150 C, and one adsorbate on one side, which is 0.77 per nm².", "search": "The learned potential PET-MAD with D3 and another learned potential proposed poses from 208 starts and 24 further moves. DFT took a few steps in 10 trials, and went on to relax 4. The search was for the whole molecule, and didn't look for its reactions, whose products may lie much lower. Starts were put in contact, so a barrier may lie between the gas and a structure here.", "known_errors": "Against 9 measured energies of hydrocarbons, N₂ and CO on graphite or graphene, r²SCAN+rVV10 passed our check. It missed them by 0.01 eV on average (3% of their mean), and changes between like cases by 0.02 eV (7%). The other methods' errors in the energies were 6% in rev-vdW-DF2 and 6% in RPBE-D3. In 76 adsorptions of molecules on silicon and, less often, its oxide and nitride, mostly weak ones, the mean differences from our values corrected to CCSD(T) were 8% (0.05 eV) for r²SCAN+rVV10, 10% for rev-vdW-DF2, 12% for ωB97M-V, 15% for RPBE-D3 and 17% for HSE06-D3. In 70 random cases, two searches that were at least as thorough as this one differed by over 0.05 eV in five (by up to 1.2 eV, or about 50%), and in a sixth only one of them found a minimum with the molecule whole. So a lower structure is missed in a few per cent or more. In 25 cases, 1.3 to 2 times the area moved the energy by 0.02 eV on average (1%), and 0.19 at most. In 27 cases on nine crystalline faces, a slab half as thick again moved it by 0.01 eV on average (1%) and 0.08 at most, but on rutile TiO₂(110) the thickness moved it by up to 0.3 eV (12%).", "adsorption_energy_eV": {"r²SCAN+rVV10": -0.14, "rev-vdW-DF2": -0.13, "RPBE-D3": -0.14}, "agreement": "The 3 functionals agree on the sign. They span 0.01 eV, or 7% of r²SCAN+rVV10's value.", "in_r²SCAN+rVV10": {"geometry": {"about": "A bond here is a distance within 0.4 Å of the sum of two covalent radii, or 0.3 Å with H.", "binding": "No atom of it is within bonding distance of the surface, and it has no ordinary hydrogen bond.", "pair_that_comes_nearest_to_a_bond_ang": {"adsorbate C to surface C": 3.23}, "height_of_its_lowest_C_over_the_outermost_C_ang": 3.16, "its_most_changed_bonds_free_and_adsorbed_ang": {"C–O": [[1.126, 1.127]]}, "largest_move_in_the_slab_but_for_H_ang": {"C": 0.04}, "shortest_distance_to_its_periodic_images_ang": 11.15}, "parts_of_the_energy_eV": {"straining_the_slab": 0.0, "straining_the_adsorbate": 0.0, "joining_the_two_in_those_shapes": -0.14}, "rVV10's_term_within_the_whole_eV": -0.09, "bader_charges_e": {"net_on_the_adsorbate's_atoms": -0.01}, "dipole_of_the_free_adsorbate_debye": 0.18, "work_function_clean_and_covered_eV": [4.29, 4.31], "vibrations": {"about": "Harmonic and unscaled. The slab is fixed. Modes against the surface are rough, and those under 100 cm⁻¹ aren't listed.", "free_per_cm": [2196], "adsorbed_per_cm": [2182, 105], "change_of_zero_point_energy_on_adsorption_eV": 0.01}, "structure": {"about": "In Å, from the slab's nearest atom, with z along the outward normal.", "cell_ang": [[12.274, 0.0, 0.0], [-6.137, 10.629, 0.0], [0.0, 0.0, 24.0]], "adsorbate": ["C -0.23 0.60 3.17", "O 0.24 1.63 3.19"], "nearest_atoms_of_the_slab": ["C 0.00 0.00 0.00", "C -1.23 0.71 0.00", "C 1.23 2.13 0.00", "C 0.00 2.83 0.01", "C 1.23 0.71 0.00", "C -1.23 2.13 0.01", "C 0.00 -1.42 0.01", "C -2.45 0.00 0.01", "C 2.45 2.83 0.01", "C 0.00 4.25 0.01"]}}, "orbital_levels_from_the_vacuum_eV": {"about": "An empty level within 1.2 eV of the vacuum is left out.", "r²SCAN+rVV10": {"free_adsorbate": {"highest_filled": -9.43, "lowest_empty": -1.61}}}, "runs_below": "They are those on the slab with its adsorbate, and any that ran out of memory. The references' had like inputs, and are left out with their warnings. The first steps were stopped after six on purpose, which the DFT code can call a failure.", "run_times": ["relaxations with a learned potential, and not DFT (152 atoms): 68 s on one shared H100.", "search for poses with the learned potential PET-MAD-S 1.6.0 and D3 (152 atoms): 1,804 s on 16 vCPUs (AMD EPYC).", "r²SCAN+rVV10 first steps from several poses in the DFT code, 3 runs (152 atoms): 800 to 2,051 s each on 8 vCPUs (AMD EPYC, Intel Xeon).", "r²SCAN+rVV10 relaxation, 6 runs (152 atoms): 93 to 6,237 s each on 8 vCPUs (AMD EPYC, Intel Xeon).", "r²SCAN+rVV10 forces at displaced structures, for vibrations, in the DFT code (152 atoms): 1,286 s on 8 vCPUs (AMD EPYC).", "r²SCAN+rVV10 single point (152 atoms): 220 s on 8 vCPUs (AMD EPYC).", "rev-vdW-DF2 and RPBE single points (152 atoms): 162 s on 8 vCPUs (Intel Xeon)."]}